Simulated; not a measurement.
{"formula": "Na3LiTeO5", "space_group": "P-1", "property": "relaxed structure and formation energy", "method": {"name": "r²SCAN", "program": "dft", "known_error": "On oxides and halides in our tests, it missed measured formation enthalpies by 0.07 eV per atom and volumes by 1% on average. Its competing phases and elements may have used any of our builds. Put on one zero, their energies agreed within 0.13 meV per atom in nine of ten, but about one magnetic run in fifty ended in another state."}, "notes": ["A learned potential took the relaxation's first steps, and DFT finished it. No distortion of lower symmetry was looked for, except any that an order of spins or orbitals brings, so the crystal may be unstable against one.", "The values with spin–orbit coupling rest on a further run, with no atom moved. All the others leave it out.", "The hull is built from a list of measured and predicted phases of these elements, in the same method. Most of those were relaxed by a learned potential and then loosely by DFT, which in a few left the potential's cell as it was.", "A label such as Na1 counts that element's sites, in the structure's order.", "The formation energy is relative to bcc Na, bcc Li, trigonal Te and O₂ molecules.", "Our list of phases has no other structure of this formula, so none was compared.", "The gap in r²SCAN is typically 20 to 30% too narrow, by our tests."], "structure": {"cell": {"a": 5.651, "b": 6.022, "c": 7.687, "alpha": 76.41, "beta": 70.7, "gamma": 73.53}, "sites": [["Na", "2i", 0.0215, 0.2417, 0.4888], ["Na", "2i", 0.1878, 0.0529, 0.1101], ["Na", "2i", 0.2023, 0.5605, 0.0821], ["Li", "2i", 0.3741, 0.8696, 0.6565], ["Te", "2i", 0.3964, 0.3427, 0.6979], ["O", "2i", 0.1424, 0.1616, 0.7713], ["O", "2i", 0.1479, 0.6218, 0.7696], ["O", "2i", 0.3477, 0.4451, 0.4326], ["O", "2i", 0.348, 0.9213, 0.3951], ["O", "2i", 0.4843, 0.276, 0.922]], "relaxed_in": "r²SCAN", "before_relaxation": {"source": "a calculated one from the Open Quantum Materials Database", "space_group": "P-1", "cell": {"a": 5.633, "b": 6.031, "c": 7.459, "alpha": 76.38, "beta": 72.11, "gamma": 73.32}, "sites": [["Na", "2i", 0.0192, 0.2379, 0.4899], ["Na", "2i", 0.1785, 0.0546, 0.1065], ["Na", "2i", 0.202, 0.5501, 0.0961], ["Li", "2i", 0.3818, 0.866, 0.666], ["Te", "2i", 0.3985, 0.3404, 0.7024], ["O", "2i", 0.1433, 0.1599, 0.7743], ["O", "2i", 0.1516, 0.6229, 0.7737], ["O", "2i", 0.3439, 0.4465, 0.426], ["O", "2i", 0.3447, 0.925, 0.3923], ["O", "2i", 0.4889, 0.2682, 0.9366]]}}, "values": {"formation_energy_eV_per_atom": -1.756, "energy_above_hull_meV_per_atom": 0, "cohesive_energy_eV_per_atom": 3.88, "band_gap_eV": 3.17, "gap_is_direct": false, "least_direct_gap_eV": 3.28, "density_g_per_cm3": 4.03, "volume_Å3_per_atom": 11.69, "magnetic_order": "none", "formation_energy_with_spin_orbit_eV_per_atom": -1.749, "band_gap_with_spin_orbit_eV": 3.18, "least_direct_gap_with_spin_orbit_eV": 3.28, "dimensions_of_bonding": 3, "is_polar": false, "nearest_neighbours_Å": {"Te–O": 1.87, "Li–O": 2.01, "Na–O": 2.25}, "neighbours": {"Na1": "6 O at 2.32 to 2.40 Å [NaO₆ octahedron, angles 72 to 106°]", "Na2": "6 O at 2.29 to 2.61 Å [NaO₆ octahedron, uneven bonds, angles 69 to 100°]", "Na3": "6 O (5 at 2.25 to 2.45 and 1 at 2.95 Å)", "Li": "5 O at 2.01 to 2.18 Å [distorted LiO₅ square pyramid]", "Te": "6 O at 1.87 to 2.07 Å [TeO₆ octahedron, uneven bonds, angles 77 to 98°]", "O1 and O2": "1 Te at 1.91 to 1.92 Å, 1 Li at 2.06 to 2.09 Å and 4 Na at 2.34 to 2.61 Å", "O3": "2 Te at 2.05 and 2.07 Å, 1 Li at 2.18 Å and 3 Na (1 at 2.36, 1 at 2.40 and 1 at 2.95 Å)", "O4": "1 Te at 1.92 Å, 2 Li at 2.01 and 2.16 Å and 3 Na (1 at 2.32, 1 at 2.37 and 1 at 2.52 Å)", "O5": "1 Te at 1.87 Å and 4 Na at 2.25 to 2.34 Å"}, "shortest_distances_of_other_pairs_Å": {"Li–Li": 2.74, "Na–Li": 2.91, "Na–Na": 2.95, "Na–Te": 3.19}, "lowest_mixture_of_other_formulas": [{"formula": "Na4TeO5", "space_group": "P-1", "share_of_atoms": 0.75, "formation_energy_eV_per_atom": -1.699, "structure_is_from": "the Materials Project"}, {"formula": "Li4TeO5", "space_group": "P-1", "share_of_atoms": 0.25, "formation_energy_eV_per_atom": -1.907, "structure_is_from": "the Materials Project"}], "energy_above_that_mixture_meV_per_atom": -5}, "notes_on_the_results": {"notes": ["Through its 6 O, Na1 shares edges with 6 Na, 3 Li and 3 Te, and corners with 2 Na (Na–O–Na 163 to 169°), 2 Li and 2 Te. Through its 6 O, Na2 shares edges with 7 Na, 1 Li and 2 Te, and corners with 3 Na (Na–O–Na 144 to 169°), 3 Li and 2 Te. Through its 6 O, Na3 shares edges with 7 Na and 3 Te, and corners with 3 Na (Na–O–Na 144 to 163°), 4 Li and 1 Te. Through its 5 O, Li shares edges with 4 Na, 1 Li and 3 Te, and corners with 9 Na. Through its 6 O, Te shares edges with 8 Na, 3 Li and 1 Te, and corners with 5 Na.", "The relaxed crystal is itself among the listed phases, one from OQMD.", "No moments survive from a start with parallel spins.", "The band gap is indirect, from the zone-boundary point k = (0.5, 0, 0.5) to Γ. The least direct gap lies at Γ. Here k is in the reciprocal axes of the conventional cell."]}, "run_times": {"relaxation_and_ground_state": ["The learned potential PET-MAD, first guess at the structure, which DFT may not use (20 atoms): 12 s on 4 vCPUs (AMD EPYC).", "r²SCAN single point, 3 runs (20 atoms): from 5 s (32 k-points) to 40 s (48 k-points, spin-polarised) on 4 vCPUs, summing to 69 s.", "r²SCAN relaxation (20 atoms, 48 k-points, 7 steps): 16 s on 4 vCPUs (Intel Xeon 6975P-C).", "r²SCAN single point with band energies (20 atoms, 48 k-points, bands at 155 k-points): 9 s on 16 vCPUs (AMD EPYC).", "r²SCAN single point with band energies (20 atoms, 48 k-points, bands at 45 k-points): 22 s on 4 vCPUs (Intel Xeon 6975P-C).", "r²SCAN+SOC single point with band energies (20 atoms, 32 k-points, bands at 14 k-points): 43 s on 4 vCPUs (Intel Xeon 6975P-C).", "Together these used 13 vCPU-minutes."]}}